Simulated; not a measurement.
{"formula": "SrRh6Se8", "space_group": "R-3", "property": "electric field gradients and quadrupole couplings", "method": {"name": "r²SCAN", "program": "dft", "known_error": "In our tests on 74 crystals, 83 quadrupole couplings of various elements lay typically 10% from the measured ones, and within 25% four times in five, though small ones can be far off."}, "notes": ["The gradients are for atoms at rest. Vzz is the tensor's principal value of largest size. A coupling is the size of eQVzz/h, for the isotope's tabulated quadrupole moment Q (Stone, IAEA, INDC(NDS)-0833, 2021). A site's number counts its element's sites in the structure's order."], "caution": "Some of these results are doubtful; see the notes after them.", "values": {"sites": {"Sr": {"Vzz_1e21_V_per_m2": -5.39, "asymmetry": 0.0, "Vzz_axis": "along c (towards a neighbouring Se)", "isotope": "87Sr", "quadrupole_coupling_size_MHz": 39.7, "highest_NQR_line_MHz": 6.62}, "Rh": {"Vzz_1e21_V_per_m2": -2.43, "asymmetry": 0.63}, "Se1": {"Vzz_1e21_V_per_m2": -4.35, "asymmetry": 0.0}, "Se2": {"Vzz_1e21_V_per_m2": 12.9, "asymmetry": 0.83}}}, "structure": {"cell": {"a": 9.468, "c": 11.831}, "sites": [["Sr", "3a", 0, 0, 0], ["Rh", "18f", 0.0197, 0.199, 0.3879], ["Se", "6c", 0, 0, 0.2515], ["Se", "18f", 0.0129, 0.388, 0.2467]], "relaxed_in": "r²SCAN", "starting_structure": "a calculated one from the Alexandria database"}, "ground_state": {"method": "r²SCAN", "program": "dft", "energy_above_hull_meV_per_atom": 103, "magnetic_order": "none"}, "notes_on_the_results": {"notes": ["At Rh, Se1 and Se2, a coarser mesh of k-points may change the gradient by up to a quarter, or by 0.04 × 10²¹ V/m² where it is small.", "Where the asymmetry is near 1, Vzz's sign and axis say little."]}, "run_times": {"this_property": ["r²SCAN single point with electric field gradients, 2 runs (15 atoms): 18 s (324 k-points) and 35 s (686 k-points) on 16 vCPUs (Intel Xeon)."]}}